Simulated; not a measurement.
{"material": "P4/mmm PdHg(101) on Fm-3m NdS(100)", "family": "joints between two conductors", "design": {"substrate": "NdS", "film": "PdHg", "fit": 1}, "method": "One abrupt interface between two stoichiometric slabs in vacuum, at 0 K, with the film strained to the substrate. Indices are on the axes of each space group's standard setting. Each crystal was relaxed beforehand in r²SCAN+rVV10 in VASP. The learned potential PET-MAD ranked its faces and endings, and with D3 chose the arrangement, and but for magnetic metals and some other magnets set the film's thinning and inner displacements and each slab's far face, which DFT holds as they are. r²SCAN+rVV10 in our DFT code (PAW, 480 eV, dipole correction) relaxed up to 6 Å on each side of the interface, and the same atoms of each slab alone, for up to three pairs of endings. The values are those of the pair with the highest work of separation less the cost of its two cuts, which is the potential's less what the bare slabs gain in DFT.", "check_against_measurements": {"summary": "The works were compared with published values for 30 pairs. The 6 pairs of solid elements, whose values rest on estimated surface energies, were 0.27 J/m² off (root mean square), but the 24 of a metal on a carbide, nitride or boride, mostly measured as liquid drops and then raised by 28% (the median by which the solid metals' calculated surface energies exceed their liquids' measured surface tensions), were 1.3 J/m² too high on average, and their differences hardly beat predicting none (1.15 against 1.26 J/m²). The work functions of 41 faces, nearly all of elements, were 0.31 eV off, and 0.11 eV too low on average. Works between other compounds, and the distance, are unchecked. About a fifth of the library was added after this comparison: most of its magnets, ordered alloys and semimetals, every crystal of over 24 atoms, and those with Pr, Nd or a noble gas.", "properties": {"work of separation": {"bar": "missed, with an error in a change of 1.18 J/m², against a bar of 0.45 and 1.44 for predicting no change", "least_change_taken_as_resolved": "1.45 J/m²"}, "contact potential": {"bar": "missed, with an error in a change of 0.41 eV, against a bar of 0.30 and 0.82 for predicting no change", "least_change_taken_as_resolved": "0.45 eV"}}}, "warnings": ["The 4f electrons of Nd are held in the core, as for a trivalent atom, by pslibrary's PAW files with an added f projector that was set by agreement with VASP.", "Nothing tests how far the two crystals would react in time, or whether this interface could be grown. Other faces, endings or oxygen contents can give very different values."], "substrate": {"formula": "NdS", "space_group": "Fm-3m", "lattice_lengths_A": [5.735, 5.735, 5.735], "face": "(100)", "cells_in_the_ending": 1, "outer_planes_before_relaxing": "NdS, NdS at 2.9 Å", "on_the_relaxed_bare_face": "each element's outermost atom lies at a depth of 0.0 Å for S and 0.4 Å for Nd", "bare_work_function_eV": 2.39}, "film": {"formula": "PdHg", "space_group": "P4/mmm", "lattice_lengths_A": [3.03, 3.03, 3.791], "face": "(101)", "cells_in_the_ending": 1, "outer_planes_before_relaxing": "PdHg, PdHg at 2.4 Å", "on_the_relaxed_bare_face": "each element's outermost atom lies at a depth of 0.0 Å for Hg and 0.3 Å for Pd", "note": "The lattice lengths are the unstrained crystal's, and the bare levels the strained film's.", "bare_work_function_eV": 4.8}, "fit": "7 cells of PdHg(101) on 6 of NdS(100), with [1-1-1] along [001], in 98.7 Å² and 130 atoms; the film is strained by +0.3% and −4.4% in the plane and +2.3% along its normal", "values": {"work_of_separation_J_per_m2": 1.46, "shortest_distance_across_A": 2.45, "contact_potential_eV": 2.4}, "standard_errors": {}, "definitions": {"work_of_separation_J_per_m2": "The energy to part the interface into two relaxed slabs, with the film still strained.", "shortest_distance_across_A": "The shortest distance between an atom of the substrate and one of the film.", "contact_potential_eV": "The film's work function less the substrate's, on the bare faces that join."}, "search": ["the learned potential PET-MAD, with D3's dispersion, relaxed 32 placings, and has a work of separation of 1.64 J/m² for this one", "NdS ends, before relaxing and in one cell of its face, in NdS, NdS at 2.9 Å", "PdHg ends, before relaxing and in one cell of its face, in PdHg, PdHg at 2.4 Å", "PdHg's (101) is (111) on the fcc-like axes that are often used for it", "the potential has no spin, and was given La in place of Nd"], "other_endings": [], "bonding": "shortest distance across 2.45 Å (Pd–S, the film's atom first); contacts within 1.17 times their covalent radii and 0.7 Å of both atoms' shortest: Pd–S 1.0 per nm² at 2.45 Å, Pd–Nd 6.1 per nm² at 2.83–3.06 Å, Hg–Nd 9.1 per nm² at 3.07–3.52 Å", "structure": {"cell_A": [[4.056, 4.056, 0.0], [-12.167, 12.167, 0.0], [0.0, 0.0, 38.4]], "symbols": "Nd S Nd S Nd S Nd S Nd S Nd S Nd S Nd S Nd S Nd S Nd S Nd S Nd S Nd S Nd S Nd S Nd S Nd S Nd S Nd S Nd S Nd S Nd S Nd S Nd S Nd S Nd S Nd S Nd S Nd S Pd Hg Pd Hg Pd Hg Pd Hg Pd Hg Pd Hg Pd Hg Pd Hg Pd Hg Pd Hg Pd Hg Pd Hg Pd Hg Pd Hg Pd Hg Pd Hg Pd Hg Pd Hg Pd Hg Pd Hg Pd Hg Pd Hg Pd Hg Pd Hg Pd Hg Pd Hg Pd Hg Pd Hg Pd Hg Pd Hg Pd Hg Pd Hg Pd Hg Pd Hg Pd Hg", "substrate_atoms": 60, "positions_from_the_learned_potential_A": [[-8.11, 8.12, 6.96], [-6.08, 10.15, 6.7], [-6.08, 10.14, 9.77], [-8.11, 8.12, 9.79], [-8.11, 8.11, 12.73], [-6.08, 10.14, 12.73], [-6.05, 10.17, 15.67], [-8.11, 12.17, 15.78], [-7.98, 8.21, 19.17], [-5.98, 10.24, 18.52], [-8.11, 12.17, 6.96], [-10.14, 10.15, 6.7], [-10.14, 10.14, 9.77], [-8.11, 12.17, 9.79], [-8.11, 12.17, 12.73], [-10.14, 10.14, 12.73], [-10.13, 10.14, 15.69], [-8.14, 16.19, 15.79], [-8.1, 12.17, 19.26], [-10.13, 10.14, 18.54], [-4.06, 4.06, 6.96], [-2.03, 6.09, 6.7], [-2.03, 6.09, 9.77], [-4.06, 4.06, 9.79], [-4.06, 4.06, 12.73], [-2.03, 6.08, 12.73], [-2.03, 6.08, 15.65], [-4.02, 8.14, 15.78], [-0.02, 8.1, 18.96], [-2.04, 6.07, 18.5], [-4.06, 8.12, 6.96], [-6.08, 6.09, 6.7], [-6.08, 6.09, 9.77], [-4.06, 8.12, 9.79], [-4.06, 8.11, 12.73], [-6.08, 6.08, 12.73], [-6.05, 6.11, 15.65], [-8.08, 8.15, 15.79], [-3.94, 8.19, 19.03], [-5.99, 6.17, 18.48], [-0.0, 0.01, 6.96], [2.03, 2.04, 6.7], [2.03, 2.03, 9.77], [-0.0, 0.01, 9.79], [0.0, 0.0, 12.73], [2.03, 2.03, 12.73], [-10.16, 14.16, 15.68], [-0.04, 4.02, 15.78], [3.94, 3.96, 19.19], [-10.23, 14.1, 18.53], [-0.0, 4.06, 6.96], [-2.03, 2.04, 6.7], [-2.03, 2.03, 9.77], [-0.0, 4.06, 9.79], [-0.0, 4.06, 12.73], [2.03, 6.08, 12.73], [2.0, 6.05, 15.65], [-0.0, 8.11, 15.79], [-0.13, 3.97, 19.03], [1.93, 5.98, 18.49], [-0.56, 6.37, 31.38], [-2.6, 4.33, 31.7], [-2.74, 2.82, 29.1], [-1.31, 7.72, 29.08], [-1.45, 6.2, 26.7], [-3.48, 4.17, 26.7], [0.48, 6.69, 24.39], [-2.14, 7.54, 24.15], [-1.98, 6.11, 20.97], [-3.98, 4.1, 22.03], [-5.19, 5.21, 31.38], [-3.18, 7.23, 31.7], [-3.32, 5.71, 29.1], [-5.94, 6.57, 29.08], [-2.03, 9.1, 26.7], [-4.06, 7.07, 26.7], [-4.18, 5.54, 24.4], [-2.71, 10.42, 24.23], [-2.55, 8.94, 21.63], [-4.53, 6.9, 21.89], [-5.77, 8.11, 31.38], [-3.76, 10.12, 31.7], [-3.89, 8.61, 29.1], [-6.52, 9.46, 29.08], [-6.67, 7.94, 26.7], [-4.64, 9.96, 26.7], [-4.76, 8.42, 24.33], [-7.33, 9.31, 24.28], [-7.17, 7.84, 21.82], [-5.13, 9.86, 21.79], [-6.93, 13.9, 31.38], [-8.98, 11.86, 31.7], [-9.11, 10.35, 29.1], [-7.68, 15.26, 29.08], [-7.82, 13.73, 26.7], [-9.85, 11.7, 26.7], [-9.94, 10.18, 24.32], [-8.47, 15.13, 24.28], [-8.39, 13.67, 21.8], [-10.38, 11.62, 21.85], [-6.35, 11.01, 31.38], [-8.4, 8.97, 31.7], [-4.47, 11.51, 29.1], [-7.1, 12.36, 29.08], [-7.25, 10.83, 26.7], [-5.22, 12.86, 26.7], [-5.31, 11.32, 24.32], [-7.91, 12.22, 24.25], [-7.8, 10.68, 21.81], [-5.79, 12.75, 21.84], [-11.57, 12.74, 31.38], [-9.56, 14.76, 31.7], [-9.69, 13.24, 29.1], [-0.15, 1.93, 29.08], [-0.29, 0.41, 26.7], [1.73, 2.43, 26.7], [-10.52, 13.1, 24.32], [-0.94, 1.85, 24.24], [3.16, 4.36, 21.85], [1.16, 2.34, 21.78], [0.02, 3.48, 31.38], [2.03, 5.49, 31.7], [1.9, 3.98, 29.1], [-0.73, 4.83, 29.08], [-0.87, 3.3, 26.7], [1.16, 5.33, 26.7], [1.08, 3.83, 24.31], [-1.55, 4.72, 24.15], [-1.41, 3.25, 21.63], [0.57, 5.33, 21.86]], "relaxed_positions_A": [[-8.11, 8.12, 6.96], [-6.08, 10.15, 6.7], [-6.08, 10.14, 9.77], [-8.11, 8.12, 9.79], [-8.11, 8.11, 12.73], [-6.08, 10.14, 12.73], [-6.06, 10.17, 15.6], [-8.11, 12.17, 15.71], [-7.98, 8.18, 19.02], [-6.0, 10.22, 18.43], [-8.11, 12.17, 6.96], [-10.14, 10.15, 6.7], [-10.14, 10.14, 9.77], [-8.11, 12.17, 9.79], [-8.11, 12.17, 12.73], [-10.14, 10.14, 12.73], [-10.14, 10.14, 15.62], [-8.14, 16.19, 15.71], [-8.1, 12.17, 19.15], [-10.13, 10.14, 18.44], [-4.06, 4.06, 6.96], [-2.03, 6.09, 6.7], [-2.03, 6.09, 9.77], [-4.06, 4.06, 9.79], [-4.06, 4.06, 12.73], [-2.03, 6.08, 12.73], [-2.03, 6.08, 15.6], [-4.03, 8.14, 15.71], [-0.0, 8.1, 18.77], [-2.02, 6.07, 18.41], [-4.06, 8.12, 6.96], [-6.08, 6.09, 6.7], [-6.08, 6.09, 9.77], [-4.06, 8.12, 9.79], [-4.06, 8.11, 12.73], [-6.08, 6.08, 12.73], [-6.06, 6.11, 15.59], [-8.08, 8.14, 15.71], [-3.93, 8.18, 18.89], [-5.99, 6.16, 18.4], [-0.0, 0.01, 6.96], [2.03, 2.04, 6.7], [2.03, 2.03, 9.77], [-0.0, 0.01, 9.79], [0.0, 0.0, 12.73], [2.03, 2.03, 12.73], [-10.16, 14.16, 15.6], [-0.03, 4.02, 15.71], [3.93, 3.99, 19.04], [-10.22, 14.11, 18.42], [-0.0, 4.06, 6.96], [-2.03, 2.04, 6.7], [-2.03, 2.03, 9.77], [-0.0, 4.06, 9.79], [0.0, 4.06, 12.73], [2.03, 6.08, 12.73], [2.01, 6.05, 15.59], [0.0, 8.11, 15.7], [-0.12, 3.98, 18.93], [1.95, 6.0, 18.39], [-0.49, 6.38, 31.26], [-2.54, 4.34, 31.57], [-2.67, 2.82, 28.98], [-1.24, 7.73, 28.95], [-1.39, 6.21, 26.57], [-3.41, 4.18, 26.57], [0.48, 6.7, 24.25], [-2.13, 7.54, 24.0], [-1.99, 6.14, 20.86], [-4.0, 4.12, 21.83], [-5.13, 5.22, 31.26], [-3.12, 7.24, 31.57], [-3.25, 5.72, 28.98], [-5.88, 6.57, 28.95], [-1.97, 9.1, 26.57], [-3.99, 7.08, 26.57], [-4.17, 5.54, 24.27], [-2.7, 10.43, 24.12], [-2.58, 9.01, 21.51], [-4.54, 6.95, 21.77], [-5.71, 8.12, 31.26], [-3.7, 10.13, 31.57], [-3.83, 8.62, 28.98], [-6.46, 9.47, 28.95], [-6.6, 7.94, 26.57], [-4.57, 9.97, 26.57], [-4.74, 8.42, 24.24], [-7.32, 9.3, 24.17], [-7.22, 7.84, 21.72], [-5.19, 9.85, 21.64], [-6.87, 13.91, 31.26], [-8.91, 11.87, 31.57], [-9.04, 10.36, 28.98], [-7.62, 15.26, 28.95], [-7.76, 13.74, 26.57], [-9.79, 11.71, 26.57], [-9.93, 10.18, 24.21], [-8.47, 15.13, 24.17], [-8.42, 13.62, 21.73], [-10.43, 11.6, 21.72], [-6.29, 11.01, 31.26], [-8.33, 8.97, 31.57], [-4.41, 11.51, 28.98], [-7.04, 12.37, 28.95], [-7.18, 10.84, 26.57], [-5.15, 12.87, 26.57], [-5.3, 11.31, 24.2], [-7.89, 12.22, 24.16], [-7.84, 10.72, 21.73], [-5.79, 12.75, 21.71], [-11.5, 12.75, 31.26], [-9.49, 14.77, 31.57], [-9.62, 13.25, 28.98], [-0.09, 1.94, 28.95], [-0.23, 0.41, 26.57], [1.8, 2.44, 26.57], [-10.51, 13.1, 24.2], [-0.94, 1.84, 24.13], [3.14, 4.35, 21.73], [1.15, 2.34, 21.64], [0.09, 3.48, 31.26], [2.1, 5.5, 31.57], [1.96, 3.98, 28.98], [-0.67, 4.83, 28.95], [-0.81, 3.31, 26.57], [1.22, 5.34, 26.57], [1.08, 3.83, 24.22], [-1.55, 4.71, 24.04], [-1.43, 3.22, 21.55], [0.55, 5.3, 21.76]], "largest_force_eV_per_A": 0.047}, "run_times": ["structure search with the learned potential PET-MAD and D3 (130 atoms): 109 s on 16 vCPUs (AMD EPYC).", "r²SCAN+rVV10 relaxation of a slab in our DFT code, 3 runs (60 to 130 atoms): 216 to 1,303 s each on 16 vCPUs (Intel Xeon).", "r²SCAN+rVV10 single point of a slab in our DFT code, 3 runs (60 to 130 atoms): 67 to 514 s each on 16 vCPUs (Intel Xeon)."]}